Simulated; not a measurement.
{"formula": "MgRhAsO6", "space_group": "P-31c", "property": "altermagnetism and spin splitting", "method": {"name": "r²SCAN", "program": "dft", "known_error": "Its classing of a given order agreed with a second analysis for all 137 antiferromagnets in our tests, so it is as sure as the calculated order and structure."}, "notes": ["The remaining notes are on the crystal's structure and ground state.", "r²SCAN can choose the wrong magnetic order, or give one to a crystal that really has none."], "caution": "The crystal's structure or ground state is in some doubt; see the notes after the results.", "values": {"is_altermagnet": false, "largest_spin_moment_within_a_sphere_μB": 0.73}, "structure": {"cell": {"a": 4.935, "c": 8.867}, "sites": [["Mg", "2b", 0, 0, 0], ["Rh", "2c", "1/3", "2/3", 0.25], ["As", "2d", "2/3", "1/3", 0.25], ["O", "12i", 0.0179, 0.3622, 0.6362]], "relaxed_in": "r²SCAN", "starting_structure": "a calculated one from the Alexandria database"}, "ground_state": {"method": "r²SCAN", "program": "dft", "energy_above_hull_meV_per_atom": 101, "magnetic_order": "antiferromagnetic"}, "notes_on_the_results": {"notes": ["In the calculated order, spins are parallel out to 4.93 Å, and opposed in all of the Rh–Rh pairs at 5.27 Å and in all at 7.22 Å. The real crystal's pattern can be another.", "It isn't an altermagnet, since an inversion takes one spin's atoms to the other's, which makes the two spins' bands the same at every k-point. None of the orders that were searched is one.", "The remaining notes are on the crystal's structure and ground state.", "Without a U, the gap in r²SCAN of a compound with moments on an open d shell can be several times too narrow.", "The ground state leaves out spin–orbit coupling, which is strong on Rh, and can change or remove the moments, and with them the order and any gap."]}}